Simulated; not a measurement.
{"formula": "KBiF6", "space_group": "P4_2/mcm", "property": "band gap", "method": {"name": "HSE06, without phonons or spin–orbit coupling, but for the values that name the coupling", "program": "dft", "known_error": "In our tests on ten ionic halides to which it gave 4 to 6 eV, HSE06 was 1.1 to 2.6 eV narrower than the measured band gap."}, "notes": ["The change that spin–orbit coupling makes to the gap is from HSE06 made self-consistent with it."], "caution": "The crystal's structure or ground state is in some doubt; see the notes after the results.", "values": {"band_gap_eV": 5.35, "gap_type": "direct", "valence_top_at": "Γ", "conduction_bottom_at": "Γ", "least_direct_gap_eV": 5.35, "band_gap_with_spin_orbit_eV": 5.4, "least_direct_gap_with_spin_orbit_eV": 5.4}, "structure": {"cell": {"a": 5.398, "c": 9.637}, "sites": [["K", "2b", 0, 0, 0.25], ["Bi", "2c", 0.5, 0.5, 0], ["F", "4i", 0.2363, 0.2363, 0], ["F", "8o", 0.3119, 0.3119, 0.3556]], "relaxed_in": "r²SCAN", "starting_structure": "a calculated one from the Materials Project"}, "ground_state": {"method": "r²SCAN", "program": "dft", "energy_above_hull_meV_per_atom": 5, "band_gap_eV": 3.89, "band_gap_with_spin_orbit_eV": 3.92, "magnetic_order": "none"}, "notes_on_the_results": {"notes": ["The remaining notes are on the crystal's structure and ground state.", "The crystal's relaxation began in space group P-4c2 with 16 atoms in the primitive cell, and ended within 0.03 Å of the higher symmetry of space group P4_2/mcm.", "The crystal lies 5 meV per atom above another structure of this formula, one built by analogy with a form of RbBiF₆, in space group R-3."]}, "run_times": {"this_property": ["HSE06 single point with band energies (16 atoms, 18 k-points, bands at 5 k-points): 21 s on 16 vCPUs (AMD EPYC).", "HSE06 single point (16 atoms, 18 k-points): 9 s on 16 vCPUs (AMD EPYC).", "HSE06+SOC single point (16 atoms, 18 k-points): 47 s on 16 vCPUs (AMD EPYC).", "Together these used 21 vCPU-minutes."]}}